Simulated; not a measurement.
{"formula": "PbBeSi2O6", "space_group": "C2/c", "property": "spin–orbit splittings at the band edges", "method": {"name": "r²SCAN with spin–orbit coupling", "program": "dft", "known_error": "In our tests on 11 semiconductors with no atom heavier than tellurium, r²SCAN's split-off energies were typically 5% under the measured ones (in Carrier and Wei, arXiv:cond-mat/0403409), while its gaps are usually too narrow, and its spin splittings have had only one test against measurement (Sakano et al., arXiv:1205.3005)."}, "notes": ["The bands, and so the gap, were made self-consistent with spin–orbit coupling, with no atom moved.", "The crystal has an inversion, which with time reversal keeps every level twofold, so no band's spins are split.", "Coordinates of k are in the reciprocal axes of the conventional cell.", "The remaining notes are on the crystal's structure and ground state.", "The gap in r²SCAN is typically 20 to 30% too narrow, by our tests.", "With spin–orbit coupling a gap in r²SCAN is usually too narrow, so it needn't be nearer the real one than the gap without."], "structure": {"cell": {"a": 9.525, "b": 10.564, "c": 5.356, "beta": 111.39}, "sites": [["Pb", "4e", 0, 0.1744, 0.25], ["Be", "4e", 0, 0.728, 0.25], ["Si", "8f", 0.226, 0.4136, 0.1374], ["O", "8f", 0.0621, 0.3468, 0.0345], ["O", "8f", 0.1397, 0.1869, 0.7361], ["O", "8f", 0.2474, 0.4859, 0.883]], "relaxed_in": "r²SCAN", "starting_structure": "a calculated one from the Alexandria database"}, "values": {"r²SCAN_gap_without_the_coupling_eV": 3.96, "r²SCAN_gap_with_the_coupling_eV": 3.71, "valence_top_at": "near k = (0.42, 0, 0.33)", "conduction_bottom_at": "zone-boundary point k = (0, 1, 0)", "valence_spin_splitting_meV": 0, "valence_spin_splitting_coefficient_α_eV_Å": 0, "conduction_spin_splitting_meV": 0, "conduction_spin_splitting_coefficient_α_eV_Å": 0}, "ground_state": {"method": "r²SCAN", "program": "dft", "energy_above_hull_meV_per_atom": 57, "magnetic_order": "none"}, "notes_on_the_results": {"notes": ["Without the coupling, neither edge is a threefold level that lies clear of the other bands, so no split-off energy is given."]}, "run_times": {"this_property": ["r²SCAN+SOC single point with band energies (20 atoms, 45 k-points, with a search for the band edges over many further k-points): 20 s on 16 vCPUs (Intel Xeon)."]}}